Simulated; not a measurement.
{"formula": "NpCo2B6", "space_group": "Immm", "property": "orbital make-up of the electronic states", "method": {"name": "r²SCAN, with Löwdin's projections of the states", "program": "our DFT code", "known_error": "In our tests on 61 crystals, our DFT code and VASP agreed within 0.05 eV on a centre and 1 point on a share nine times in ten, but another choice of orbitals often changes a share by 10 to 60% of itself, and typically moves a centre by 0.1 eV, or by 0.3 for an early metal's d and 0.7 for a metal's p."}, "notes": ["Our DFT code projects the states on free atoms' orbitals, made orthogonal by Löwdin's method, and our own script averages over energy, so counts and shares are approximate.", "A shell's centre is the mean energy of the middle 80% of its filled states, over all its element's atoms, and its marks are the means around their 10% and 90% points. Its count includes its share of the bonds, so a formally empty shell has one too.", "Energies are from the Fermi level, and states are counted down to −12 eV, or −17 for Np 6d and B 2p. A shell may have gaps between its marks, so its centre is a mean and needn't be a level. Weight in a distant band can pull a mark far out, and the centre too.", "In reality the 5f states of Np are much changed by spin–orbit coupling and by correlation, which are left out, so their figures are only a rough guide.", "Densities of states are of both spins, and are converged to about 5%, except beside narrow peaks and in dips. Those at the Fermi level are averaged over about 0.1 eV, so beside a steep edge they take in its tail.", "The rest of the states lies in shells that aren't named, such as most elements' outer s, or in no orbital, as between the atoms. Most metals' empty p shells aren't projected on, so their neighbours' counts and shares take in part of that weight.", "The d shell of Np is wide enough to take in part of the neighbours' states, so its weight in the filled states and at the Fermi level can be too high.", "The remaining notes are on the crystal's structure and ground state.", "A partly filled 5f shell has several states in r²SCAN, and a calculation can end in one that is up to 0.1 eV per atom above the lowest, with another gap and another ranking of the magnetic orders. In our tests, r²SCAN's volumes for metals with moments on uranium, plutonium or americium ran from 6% too small to 15% too large.", "The ground state's moments on neptunium are the spins alone, without the orbital moments that spin–orbit coupling brings. The real moments on neptunium, and their order, may be quite different, and in many such metals they vanish.", "DFT can miss strong correlation in the 5f bands of neptunium, so the real states at the Fermi level may be quite different.", "r²SCAN can give a metal moments that are too large, or that the real one lacks, and can choose the wrong order."], "caution": "The crystal's structure or ground state is in some doubt; see the notes after the results.", "values": {"filled_shells": {"Np 6d": {"electrons_per_atom": 2.3, "centre_eV": -5.12, "lower_mark_eV": -11.3, "upper_mark_eV": -1.4}, "Np 5f": {"electrons_per_atom": 4.1, "centre_eV": -1.1, "lower_mark_eV": -2.9, "upper_mark_eV": -0.5}, "Co 3d": {"electrons_per_atom": 7.8, "centre_eV": -2.76, "lower_mark_eV": -5.6, "upper_mark_eV": -0.8}, "B 2p": {"electrons_per_atom": 2.5, "centre_eV": -5.48, "lower_mark_eV": -10.3, "upper_mark_eV": -1.9}}, "states_at_the_fermi_level_per_eV_per_atom": 0.23, "mean_states_per_eV_per_atom_in_ranges_from_the_fermi_level": {"−1.5 to 0 eV": 0.63, "−0.3 to 0 eV": 0.3, "0 to 0.3 eV": 0.31, "0 to 1.5 eV": 0.53}, "shares_at_the_fermi_level_percent": {"Co 3d": 53, "B 2p": 26, "Np 5f": 13, "Np 6d": 6, "the rest": 2}, "states_at_the_fermi_level_per_eV_per_atom_of_its_element": {"Np 6d": 0.13, "Np 5f": 0.28, "Co 3d": 0.54, "B 2p": 0.089}}, "structure": {"cell": {"a": 3.132, "b": 6.14, "c": 8.206}, "sites": [["Np", "2a", 0, 0, 0], ["Co", "4j", 0.5, 0, 0.343], ["B", "4h", 0, 0.1443, 0.5], ["B", "8l", 0, 0.2368, 0.3043]], "relaxed_in": "r²SCAN", "starting_structure": "a calculated one from the Open Quantum Materials Database"}, "ground_state": {"method": "r²SCAN", "program": "our DFT code", "energy_above_hull_meV_per_atom": 0, "magnetic_order": "antiferromagnetic"}, "notes_on_the_results": {"notes": ["Within 1.5 eV of the Fermi level the density of states, per eV and atom and averaged over about 0.1 eV, is highest (0.94) at −0.85 eV. It stays above half of that from −2.38 to −0.48 eV, which reaches beyond those 1.5 eV. Within 1.5 eV of the Fermi level it is lowest (0.22) at −0.05 eV.", "The remaining notes are on the crystal's structure and ground state.", "In its magnetic order, a distortion shifts atoms by up to 0.01 Å, which is averaged out in the structure that is given."]}, "run_times": {"this_property": ["Our DFT code, r²SCAN single point with density of states (36 atoms, 7×7×7 k-mesh, 14×14×14 k-mesh for the density of states, spin-polarised): 7.8 min on 16 vCPUs (Intel Xeon)."]}}